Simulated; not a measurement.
{"formula": "RbPbPS4", "space_group": "Pnma", "property": "band gap under pressure", "method": {"name": "r²SCAN+rVV10, from cells of slightly less and more volume with the shape and atoms relaxed, at 0 K", "program": "dft", "known_error": "In our tests of r²SCAN on nine mostly stiff crystals without moments, the gap's dE/d ln V was on average 1.0 eV from the measured one and its dE/dP 7 meV per GPa, though a soft crystal's error per GPa can be many times that."}, "notes": ["The slopes leave out spin–orbit coupling, which can change them.", "The remaining notes are on the crystal's structure and ground state.", "A measured crystal that otherwise matches it is reported with a distortion to a lower symmetry, which the calculated one lacks.", "The gap in r²SCAN+rVV10 is typically 20 to 30% too narrow, by our tests.", "With spin–orbit coupling a gap in r²SCAN+rVV10 is usually too narrow, so it needn't be nearer the real one than the gap without."], "caution": "Some of these results are doubtful; see the notes after them.", "values": {"gap_slope_with_pressure_meV_per_GPa": null, "gap_slope_with_log_volume_eV": null, "least_direct_gap_slope_with_log_volume_eV": 1.88, "hydrostatic_bulk_modulus_GPa": 20.7}, "structure": {"cell": {"a": 17.125, "b": 6.675, "c": 6.47}, "sites": [["Rb", "4c", 0.2092, 0.25, 0.0036], ["Pb", "4c", 0.4799, 0.25, 0.7859], ["P", "4c", 0.4038, 0.25, 0.2797], ["S", "4c", 0.0211, 0.25, 0.1503], ["S", "4c", 0.3358, 0.25, 0.5377], ["S", "8d", 0.1195, 0.5037, 0.6021]], "relaxed_in": "r²SCAN+rVV10", "starting_structure": "a calculated one from the Materials Project"}, "ground_state": {"method": "r²SCAN+rVV10", "program": "dft", "energy_above_hull_meV_per_atom": 0, "band_gap_eV": 2.72, "band_gap_with_spin_orbit_eV": 2.52, "magnetic_order": "none"}, "notes_on_the_results": {"notes": ["With 2% less and more volume (steps of 0.02 in ln V), and the shape and atoms relaxed, the pressure changes by +0.43 and −0.40 GPa, which is a bulk modulus of 20.7 GPa. Each 1% of volume changes a by 0.16%, b by 0.23% and c by 0.61%.", "The r²SCAN+rVV10 gap changes by −41 meV when squeezed and by +27 meV when stretched. Those make no single slope. The squeezed side alone gives a dE/d ln V of 2.06 eV and the stretched side 1.36, and neither counts as a result.", "The least direct gap changes by −41 meV when squeezed and by +34 meV when stretched, so its dE/d ln V is 1.88 eV and its dE/dP is −90.5 meV per GPa."]}, "run_times": {"this_property": ["r²SCAN+rVV10 relaxation in a fixed cell, 8 runs (28 atoms, 60 k-points): from 17 s (3 steps) to 41 s (7 steps) on 16 vCPUs (AMD EPYC), summing to 3.5 min.", "r²SCAN+rVV10 single point with band energies, 3 runs (28 atoms, 18 k-points): from 10 s (bands at 27 k-points) to 17 s (bands at 35 k-points) on 16 vCPUs (AMD EPYC), summing to 39 s.", "Together these used 66 vCPU-minutes."]}}